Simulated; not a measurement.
{"formula": "Rh2PtZn3", "space_group": "P-3m1", "property": "plasma frequency and Fermi velocity", "method": {"name": "r²SCAN", "program": "The DFT code and BoltzTraP2 26.3.1", "known_error": "In our tests on 28 metals, its plasma frequencies missed the measured ones by 13% in the median and were mostly too high, most of all in the magnets Fe and FeSn, at 1.7 and 2.6 times the measured."}, "notes": ["BoltzTraP2 interpolated the bands from 1103 irreducible k-points. The sums over the Fermi surface are at 300 K, without spin–orbit coupling. The plasma frequency is Drude's, unscreened. All electrons are taken to have one mean free path λ, which isn't calculated. Correlations that make electrons heavier are left out."], "values": {"plasma_frequency_eV": 6.03, "rms_fermi_velocity_1e5_m_per_s": 7.58, "resistivity_times_mean_free_path_1e-16_ohm_m2": 11.1, "lowest_plasma_frequency_eV": 5.55, "highest_plasma_frequency_eV": 6.25, "resistivity_times_mean_free_path_along_best_axis_1e-16_ohm_m2": 10.4, "resistivity_times_mean_free_path_along_worst_axis_1e-16_ohm_m2": 12.9}, "structure": {"cell": {"a": 4.244, "c": 10.398}, "sites": [["Rh", "1a", 0, 0, 0], ["Rh", "1b", 0, 0, 0.5], ["Rh", "2d", "1/3", "2/3", 0.1673], ["Pt", "2d", "1/3", "2/3", 0.6672], ["Zn", "2c", 0, 0, 0.2473], ["Zn", "2d", "1/3", "2/3", 0.4167], ["Zn", "2d", "1/3", "2/3", 0.9193]], "relaxed_in": "r²SCAN", "starting_structure": "a calculated one from the Alexandria database"}, "ground_state": {"method": "r²SCAN", "program": "dft", "energy_above_hull_meV_per_atom": 0, "magnetic_order": "none"}, "notes_on_the_results": {"notes": ["The plasma frequency is 6.25 eV in the ab plane and 5.55 along c, with a root mean square of 6.03. On their own k-mesh, these sums have 0.33 states per eV and atom at the Fermi level.", "The resistivity times λ is 10.4 × 10⁻¹⁶ Ω m² in the ab plane and 12.9 along c, with a harmonic mean of 11.1."]}, "run_times": {"this_property": ["r²SCAN single point with band energies (12 atoms, 243 k-points, bands at 68 k-points): 15 s on 4 vCPUs (AMD EPYC).", "r²SCAN single point with band energies, 6 runs (12 atoms, 243 k-points): from 11 s (bands at 168 k-points) to 29 s (bands at 1,103 k-points) on 16 vCPUs (AMD EPYC), summing to 1.9 min.", "BoltzTraP2, band interpolation and Boltzmann transport, 4 runs (12 atoms, 8 bands): from 16 s (68 irreducible k-points) to 25 s (1,103 irreducible k-points) on 4 vCPUs (AMD EPYC), summing to 82 s.", "Together these used 36 vCPU-minutes."]}}